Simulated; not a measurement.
{"formula": "AlAs", "space_group": "F-43m", "property": "point defect", "of": {"defect": "As vacancy"}, "method": {"name": "r²SCAN supercell at one k-point, searched from several starting structures in PBEsol, corrected for its size, and set against HSE06's band edges, with the energies of the states that are stable or nearly so from a larger supercell of 128 atoms", "program": "VASP 6.6.1, with our DFT code for the band edges and the permittivity, and pydefect 0.10.1 for the correction", "known_error": "Seven anion vacancies' levels were 0.6 eV from measured ones on average; formation energies were 0.5 eV off for Schottky and Frenkel pairs, nearly all in halides, and a like calculation of neutral oxygen vacancies was 0.8 eV off; those tests had no larger supercell."}, "notes": ["The remaining notes are on the crystal's structure and ground state.", "The gap in r²SCAN is typically 20 to 30% too narrow, by our tests."], "caution": "Some of these results are doubtful; see the notes after them.", "structure": {"cell": {"a": 5.678}, "sites": [["Al", "4a", 0, 0, 0], ["As", "4c", 0.25, 0.25, 0.25]], "relaxed_in": "r²SCAN", "starting_structure": "a measured one from the Crystallography Open Database"}, "values": {"host_band_gap_eV": 2.09, "stable_charges": null, "transition_levels": [{"charges": "+2/+1", "above_valence_band_eV": 0.25, "below_conduction_band_eV": 1.84}, {"charges": "+1/0", "above_valence_band_eV": null, "below_conduction_band_eV": null}, {"charges": "0/-1", "above_valence_band_eV": null, "below_conduction_band_eV": null}], "formation_energy_with_fermi_level_at_valence_band_top_eV": {"+2": 1.75, "+1": 2.0, "0": null, "-1": 4.71, "-2": 6.89, "-3": 9.07}, "formation_energy_with_fermi_level_in_mid_gap_eV": null, "growth_for_these_energies": {"favours_the_defect": "most", "chemical_potentials_from_elements_at_0_K_eV": {"As": -1.25}, "in_equilibrium_with": ["elemental Al"]}, "opposite_growth": {"chemical_potentials_from_elements_at_0_K_eV": {"As": 0.0}, "in_equilibrium_with": ["elemental As"], "adds_to_formation_energy_eV": 1.25}, "unpaired_electrons": {"+2": 1, "+1": 0, "0": 1, "-1": 0}}, "ground_state": {"method": "r²SCAN", "program": "our DFT code", "energy_above_hull_meV_per_atom": 0, "magnetic_order": "none"}, "notes_on_the_results": {"notes": ["Charges from +3 to −3 were calculated, in a supercell of 54 atoms whose images lie 12.0 Å apart. There, at one mean-value k-point, away from Γ, VASP relaxed 19 defect structures with PBEsol, and then, with r²SCAN, the best at each charge that the defect held. A relaxation stops, often at its first step in the second functional, once it is predicted to gain under 4 meV more in the first or 8 meV in the second, and that gain is counted. One that runs out of steps may have up to 50 meV left. The size correction (after Kumagai and Oba) uses a static permittivity of 10.2.", "Aligned by the mean electrostatic potential, HSE06's valence-band top lies 0.24 eV below r²SCAN's, and its conduction-band bottom 0.05 eV above r²SCAN's, whose gap is 1.81 eV with the supercell's settings. Unless it is said below, a deep level stays put while those edges move, so its depth changes by that edge's shift.", "With r²SCAN, VASP also relaxed the states that are stable or nearly so in a larger supercell, of 128 atoms whose images lie 16.1 Å apart, and corrected them likewise. That changed their energies by +0.05 eV at +2, +0.08 eV at +1, +0.07 eV at 0, −0.11 eV at −1, 0.00 eV at −2 and +0.03 eV at −3. The results include those changes, while the structures, the relaxation that follows a capture and the energy of any state that wasn't run there are the first cell's. Counting from the valence-band top, the first cell alone gave (+2/+1) at 0.23 eV; (+1/0) at 1.26 eV; (0/−1) unsettled at 1.64 eV; (−1/−2) at 2.07 eV. Not all of that is settled.", "Not every state passed its checks in the larger supercell: at a charge of 0, a carrier that was held in the first cell didn't stay localised there (in the form with the electron trapped). So that cell gives no settled energy at a charge of 0. Any figure for a trapped electron that failed has the first cell's binding, and is only rough. That leaves the list of stable charges, the formation energy in mid-gap and the levels (+1/0) and (0/−1) unsettled.", "The charges' crossing (+1/−1) lies 1.35 eV above the valence-band top.", "At a charge of +2, with one unpaired electron and 51% of the atoms' spin on three Al, its 4 nearest Al (at first 2.46 Å away) move by 0.2 to 0.4 Å outwards. At a charge of +1, its 4 nearest Al (at first 2.46 Å away) move by up to 0.4 Å outwards and 0.1 Å inwards. At a charge of −1, its 4 nearest Al (at first 2.46 Å away) move about 0.35 Å inwards. At a charge of 0 the defect has the localised electron. It is shared by two Al, which close from 4.36 to 3.91 Å and hold 26% and 16% of its orbital.", "At a charge of −3 it or the atoms near it can rearrange, but the best such structure that was found seems to miss being stable by 0.18 eV (which isn't settled) where it comes nearest: one Al atom nearby moves 1.5 Å towards the site, and then has 3 Al at 2.57 to 2.65 Å and 2 As at 2.97 to 3.00 Å.", "The following capture's numbers are only for information, and aren't settled, since the energy of one of its two charges isn't. At a charge of 0 the defect can capture a hole from the valence-band top, which frees 1.26 eV. The atoms then move, by 3.6 amu^½ Å in mass-weighted distance, and give 0.37 eV to phonons, so the emission peaks at 0.89 eV. Of that relaxation, 0.05 eV is the correction for the cell's size, mostly for the ions' polarisation beyond it. The motion and its forces are only those within the cell. By the forces that set off that motion, the phonons' mean energy is 27 meV, and so the Huang–Rhys factor is 14. That makes the band 0.24 eV wide at half its height in the cold, and 0.34 eV at 300 K. The two states' parabolas cross 0.54 eV up, which is the classical barrier to capture without light. Any error in HSE06's gap passes into these energies.", "That near the valence-band top, and at so high a charge, (+2/+1) may not lie in the gap at all, given the error of the correction for the cell's size.", "At a charge of 0 the electron is loosely trapped. In our tests such ones came out up to 1.1 eV deeper than in HSE06, so that charge's energy and levels aren't settled. That charge may be the lowest in mid-gap, so the energy there isn't settled.", "These numbers aren't settled, and are only for information. The charges that came out stable are +2, +1, 0 and −1. With the Fermi level at the valence-band top, the formation energy came out at 3.26 eV at a charge of 0. A localised carrier's energy is from an orbital of the distorted cell without it, and moves with its band edge from r²SCAN to HSE06. Counted from the valence-band top, the runs put the level (+1/0) at 1.26 eV and the level (0/−1) at 1.45 eV. In mid-gap the formation energy came out at 3.05 eV.", "The size correction reaches 1.9 eV in the first supercell, so the energy at a charge of −3 is less sure. Only the nearest neighbours are listed, so longer bonds may be left out."]}, "run_times": {"this_property": ["Our DFT code, r²SCAN single point (2 atoms, 6×6×6 k-mesh): 4 s on 4 vCPUs (AMD EPYC).", "Our DFT code, HSE06 single point with band energies (2 atoms, 6×6×6 k-mesh, bands at 1 k-point): 5 s on 16 vCPUs (AMD EPYC).", "Our DFT code, r²SCAN single point with band energies (2 atoms, 7×7×7 k-mesh, bands at 4 k-points): 5 s on 4 vCPUs (AMD EPYC).", "Our DFT code, r²SCAN DFPT Γ-point phonons, permittivity and Born charges with their ground state (2 atoms, 7×7×7 k-mesh, 7×7×7 k-mesh for the density and further k-points of its own for the field's response): 6 s on 4 vCPUs (AMD EPYC).", "pydefect, finite-size charge corrections, 30 runs: 2 to 3 s each on 4 vCPUs (Intel Xeon), summing to 61 s.", "Its runs, timed or not, include those on the perfect crystal, and any on an element, but not those behind its hull of competing phases."]}}